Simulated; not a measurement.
{"property": "how strain changes a hop's barrier", "host": "fcc Ir", "formula": "Ir", "defect": "an interstitial C", "symbol": "C_i", "method": "Plane-wave PAW DFT, in a supercell of 108 sites with 4×4×4 k-points, Methfessel–Paxton smearing of 0.2 eV and the defect's own symmetry, at 0 K and without vibrations, dispersion or spin–orbit coupling. The starts are the lowest form and the highest saddle of the lowest path for long-range travel that a search with elastic bands had found in r²SCAN, without strain and with an older build. PBEsol relaxed the atoms to 0.005 eV/Å without strain, and to 0.01 at each strain of the series. The saddle, to twice those forces, came from a minimum-mode search on 2×2×2 k-points that tested its curvature and order once but not its ends, and was mostly followed by relaxations across that mode and our own Newton steps along it. r²SCAN and RPBE each moved the atoms again, without strain. Each method has its own lattice and elastic constants, and its cutoff's middle is 390 eV in PBEsol, 570 eV in r²SCAN and 390 eV in RPBE. Each relaxed cell was searched for lower electronic states of that symmetry. A strained one starts from the unstrained structure and magnetic order, so another form may come lower under strain. Dipoles come from the stress less the perfect supercell's, averaged over the defect's own symmetry.", "known_error": "This kind missed its check against measurements. The main methods missed five measured migration volumes, all small and four of them in metals, by 93% of their mean size on average, and one in its sign. PBEsol came within 15% on average of ten activation volumes of diffusion in Cu, Ag, Au and Al, but those are mostly the vacancy's formation. Five interstitials' anisotropies at rest in bcc metals came within 4% on average, though four were measured only as one range. No compound or saddle's anisotropy was checked. The k-mesh suits the barrier and the migration volume, in which its error mostly cancels, but is coarse for each state's own relaxation volume and dipole. ", "definitions": "Strain and stress are positive in tension. The conventional cell's a lies along x and its b in the plane of x and y, and tensors are listed as xx, yy, zz, yz, xz and xy. The elastic dipole is minus the formation energy's slope in the strain, with the atoms' chemical potentials fixed. The relaxation volume is that energy's slope in the pressure, where 1 Å³ is 6.24 meV/GPa. It's the crystal's change of volume at a fixed number of sites. An atom's listed neighbours are only its nearest, and may leave out bonds that are over about a tenth longer. The barrier is the saddle's energy over the lowest form's, which needn't lie beside it, and leaves out the defect's formation. The migration dipole is the saddle's less the mean over the lowest form's orientations, and a positive migration volume means that pressure raises the barrier. Under biaxial strain the crystal is a film on the named plane with a free face, and under uniaxial stress a bar along the named direction with free sides, both by linear elasticity. Slopes are for the printed orientation under each equivalent plane or direction. The series takes at each sign the one that lowers the energy most, as if the defect could turn, and does so for the form and the saddle separately, so it gives the easiest copy of this hop, which needn't be enough for long-range travel. The barrier's slopes hold only while a strain splits the lowest form's orientations by less than kT.", "notes": [], "host_crystal": {"space_group": "Fm-3m", "a_b_c_Å": {"PBEsol": [3.83, 3.83, 3.83], "r²SCAN": [3.845, 3.845, 3.845], "RPBE": [3.886, 3.886, 3.886]}, "volume_per_atom_Å3": {"PBEsol": 14.05, "r²SCAN": 14.21, "RPBE": 14.67}, "bulk_modulus_GPa": {"PBEsol": 387, "r²SCAN": 378, "RPBE": 332}, "elastic_constants_in_PBEsol_GPa": {"C11": 649, "C12": 257, "C44": 286}}, "lowest_form": {"structure_in_PBEsol": {"point_group_within_0.04_Å": "m-3m", "in_words": "One C lies between the sites, with 6 Ir at 2.02 Å.", "nearest_atoms_Å": ["C 0.00 0.00 0.00", "Ir -2.02 0.00 0.00", "Ir 0.00 2.02 0.00", "Ir 0.00 0.00 2.02", "Ir 0.00 0.00 -2.02", "Ir 0.00 -2.02 0.00", "Ir 2.02 0.00 0.00"]}, "Bader_charges_and_volumes_in_PBEsol": "C -0.62 e and 6.0 Å³", "elastic_dipole_eV": {"PBEsol": [19.3, 19.3, 19.3, 0.0, 0.0, 0.0], "r²SCAN": [19.2, 19.2, 19.2, 0.0, 0.0, 0.0], "RPBE": [17.4, 17.4, 17.4, 0.0, 0.0, 0.0]}, "relaxation_volume_Å3": {"PBEsol": 8.0, "r²SCAN": 8.2, "RPBE": 8.4}}, "saddle": {"structure_in_PBEsol": {"point_group_within_0.04_Å": "3m", "in_words": "One C lies between the sites, with 3 Ir at 1.85 Å, 1 Ir at 2.39 Å and 3 Ir at 2.57 Å.", "nearest_atoms_Å": ["C 0.00 0.00 0.00", "Ir -0.62 1.62 -0.62", "Ir -0.62 -0.62 1.62", "Ir 1.62 -0.62 -0.62", "Ir 1.38 1.38 1.38", "Ir -2.46 -0.52 -0.52", "Ir -0.52 -0.52 -2.46", "Ir -0.52 -2.46 -0.52"]}, "Bader_charges_and_volumes_in_PBEsol": "C -0.44 e and 6.3 Å³", "elastic_dipole_eV": {"PBEsol": [25.7, 25.7, 25.7, -7.1, -7.1, -7.1], "r²SCAN": [25.6, 25.6, 25.6, -6.7, -6.7, -6.7], "RPBE": [23.3, 23.3, 23.3, -6.2, -6.2, -6.2]}, "relaxation_volume_Å3": {"PBEsol": 10.6, "r²SCAN": 10.9, "RPBE": 11.3}}, "hop": {"largest_moves_between_its_ends": "C by (-1.0, -1.0, -1.0) Å", "barrier_eV": {"PBEsol": 1.7, "r²SCAN": 1.52, "RPBE": 1.47}, "migration_dipole_eV": {"PBEsol": [6.4, 6.4, 6.4, -7.1, -7.1, -7.1], "r²SCAN": [6.4, 6.4, 6.4, -6.7, -6.7, -6.7], "RPBE": [6.0, 6.0, 6.0, -6.2, -6.2, -6.2]}, "migration_volume_Å3": {"PBEsol": 2.7, "r²SCAN": 2.7, "RPBE": 2.9}, "slopes_of_the_barrier": {"meV_per_%_of_biaxial_strain": {"(1 1 1)": {"PBEsol": -311, "r²SCAN": -298, "RPBE": -276}, "(1 -1 -1), (1 1 -1), (1 -1 1)": {"PBEsol": -23, "r²SCAN": -27, "RPBE": -27}}, "meV_per_%_of_strain_under_uniaxial_stress": {"[1 0 0], [0 1 0], [0 0 1]": {"PBEsol": -28, "r²SCAN": -28, "RPBE": -26}}}, "classical_rates_with_an_assumed_prefactor_of_1e13_per_s": {"at_400_°C": {"log10_of_hops_per_s": {"PBEsol": 0.2, "r²SCAN": 1.7, "RPBE": 2.0}, "factor_at_1_GPa_of_pressure": {"PBEsol": 0.75, "r²SCAN": 0.75, "RPBE": 0.73}, "range_of_the_methods_in_decades": 1.8}}}, "agreement_of_the_methods": "Each of the defect's volumes and slopes has 3 methods. Of the 6 that aren't close to zero, they agree on every sign, and their range is a median 7% of the largest size.", "series_in_PBEsol": {"hydrostatic_pressure": {"volume_change_%": [-1.5, 0.0, 1.5], "pressure_GPa": [6.04, 0.0, -5.57], "lowest_form": {"mean_distance_from_C_to_its_6_nearest_Ir_Å": [2.014, 2.023, 2.033]}, "saddle": {"mean_distance_from_C_to_its_3_nearest_Ir_Å": [1.838, 1.846, 1.855]}, "barrier_eV": [1.802, 1.704, 1.609]}, "biaxial_strain_on_(1 1 1)_unless_another_is_named": {"strain_%": [-2.0, -1.0, 0.0, 1.0, 2.0], "stress_GPa": [-19.63, -9.21, 0.0, 8.11, 15.22], "volume_change_per_unit_strain": 1.49, "lowest_form": {"mean_distance_from_C_to_its_6_nearest_Ir_Å": [2.006, 2.014, 2.023, 2.033, 2.043]}, "saddle": {"plane": ["(1 -1 -1)", "(1 -1 -1)", null, "(1 1 1)", "(1 1 1)"], "mean_distance_from_C_to_its_3_nearest_Ir_Å": [1.838, 1.842, 1.846, 1.863, 1.879]}, "barrier_eV": [1.689, 1.713, 1.704, 1.413, 1.16]}, "uniaxial_stress_along_[1 0 0]_unless_another_is_named": {"strain_%": [-1.0, 0.0, 1.0], "stress_GPa": [-5.1, 0.0, 4.96], "volume_change_per_unit_strain": 0.43, "lowest_form": {"mean_distance_from_C_to_its_6_nearest_Ir_Å": [2.021, 2.023, 2.026]}, "saddle": {"mean_distance_from_C_to_its_3_nearest_Ir_Å": [1.844, 1.846, 1.849]}, "barrier_eV": [1.721, 1.704, 1.665]}}, "run_times": ["PBEsol relaxation and search for lower states of the perfect supercell, in the DFT code (108 atoms): 64 s on 32 vCPUs (AMD EPYC).", "PBEsol relaxation and search for lower states, in the DFT code (109 atoms): 380 s on 32 vCPUs (Intel Xeon).", "PBEsol relaxations and searches for lower states under strain of the perfect supercell, in the DFT code, 4 runs (108 atoms): 132 to 537 s each on 32 vCPUs (AMD EPYC).", "PBEsol relaxations and searches for lower states under strain, in the DFT code, 3 runs (109 atoms): 727 to 1,296 s each on 32 vCPUs (AMD EPYC).", "PBEsol saddle search, in the DFT code (109 atoms): 1,066 s on 32 vCPUs (Intel Xeon).", "PBEsol saddle search and search for lower states, in the DFT code (109 atoms): 328 s on 32 vCPUs (AMD EPYC).", "PBEsol saddle searches and searches for lower states under strain, in the DFT code, 3 runs (109 atoms): 908 to 2,009 s each on 32 vCPUs (AMD EPYC).", "r²SCAN relaxation and search for lower states of the perfect supercell, in the DFT code (108 atoms): 136 s on 32 vCPUs (AMD EPYC).", "r²SCAN relaxation and search for lower states, in the DFT code (109 atoms): 987 s on 32 vCPUs (AMD EPYC).", "r²SCAN saddle search and search for lower states, in the DFT code (109 atoms): 1,440 s on 32 vCPUs (AMD EPYC).", "RPBE relaxation and search for lower states of the perfect supercell, in the DFT code (108 atoms): 66 s on 32 vCPUs (AMD EPYC).", "RPBE relaxation and search for lower states, in the DFT code (109 atoms): 395 s on 32 vCPUs (AMD EPYC).", "RPBE saddle search and search for lower states, in the DFT code (109 atoms): 347 s on 32 vCPUs (AMD EPYC)."]}